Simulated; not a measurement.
{"formula": "LaIr2", "space_group": "Fd-3m", "property": "surface energy and work function", "of": {"face": "(1 1 0)", "terminations": ["Ir, with LaIr at 1.36 Å beneath it as cut", "LaIr, with Ir at 1.36 Å beneath it as cut"]}, "method": {"name": "r²SCAN on a slab", "program": "dft", "known_error": "In our r²SCAN tests, work functions were 0.2 eV too low on average and up to 0.7 (37 faces of 16 crystals), and five elements' mean surface energies within 21% of measurement; compounds' are untested."}, "notes": ["The surface stress is rough: in our test on one face of a metal, it went from 0.8 to 1.9 N/m with the mesh and the thickness.", "The cut breaks 33.4 La–Ir (3.19 Å), 14.3 Ir–Ir (2.72 Å) and 4.8 La–La (3.34 Å) bonds per nm², for the two new faces together.", "The slab's two sides differ, so its energy and stress are their means, and any pair of numbers is in the order of the terminations.", "The slab is bare and stoichiometric. A learned potential (PET-OMat) chose its cut and starting positions, from which r²SCAN relaxed it, with its middle held. A reconstruction may have been missed, and no other thickness was tried.", "The values leave out spin–orbit coupling."], "caution": "The crystal's structure or ground state is in some doubt; see the notes after the results.", "values": {"mean_surface_energy_J_per_m2": 1.96, "work_function_eV": [4.13, 2.93], "mean_tensile_surface_stress_averaged_over_directions_N_per_m": 1.5, "outer_atoms_move_out_from_slab_middle_A": [{"Ir": -0.21}, {"La": -0.03, "Ir": -0.24}]}, "structure": {"origin_choice": 2, "cell": {"a": 7.702}, "sites": [["La", "8a", 0.125, 0.125, 0.125], ["Ir", "16d", 0.5, 0.5, 0.5]], "relaxed_in": "r²SCAN", "starting_structure": "a measured one from the Crystallography Open Database", "slab": {"atoms": 30, "thickness_A": 13.6, "surface_cell": {"a": 5.45, "b": 7.7, "gamma": 90.0}}}, "ground_state": {"method": "r²SCAN", "program": "dft", "energy_above_hull_meV_per_atom": 0, "magnetic_order": "none"}, "notes_on_the_results": {"notes": ["Another cut of this face gives 1.85 J/m².", "The remaining notes are on the crystal's structure and ground state.", "Spin–orbit coupling takes the ground state's density of states at the Fermi level from 0.31 to 0.56 per eV per atom. So large a change may come from a sharp peak, and is then unreliable."]}, "run_times": {"this_property": ["The learned potential PET-OMat, first guess at the structure, which DFT may not use (6 atoms): 8 s on 4 vCPUs (AMD EPYC).", "The learned potential PET-OMat, screening and relaxations of candidate slabs, 3 runs (at most 112 atoms): from 37 s (1 face) to 2.1 min (7 faces) on 16 vCPUs (AMD EPYC), summing to 3.4 min.", "r²SCAN relaxation in a fixed cell, 7 runs (cell with vacuum): from 26 s (18 atoms, 49 k-points, 5 steps) to 1.7 min (48 atoms, 25 k-points, 6 steps) on 16 vCPUs (AMD EPYC), summing to 8.0 min.", "r²SCAN single point, 10 runs: from 17 s (18 atoms, 100 k-points, cell with vacuum) to 1.8 min (30 atoms, 80 k-points, cell with vacuum) on 16 vCPUs (AMD EPYC), summing to 9.4 min.", "r²SCAN single point, 3 runs (6 atoms): from 37 s (1,700 k-points) to 58 s (1,920 k-points) on 4 vCPUs (AMD EPYC), summing to 2.3 min.", "Together these used 5.7 vCPU-hours.", "These runs were for 7 cuts of its faces together."]}}